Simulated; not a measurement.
{"formula": "YNiGa6", "space_group": "P4/mmm", "property": "orbital make-up of the electronic states", "method": {"name": "r²SCAN, with Löwdin's projections of the states", "program": "our DFT code", "known_error": "In our tests on 61 crystals, our DFT code and VASP agreed within 0.05 eV on a centre and 1 point on a share nine times in ten, but another choice of orbitals often changes a share by 10 to 60% of itself, and typically moves a centre by 0.1 eV, or by 0.3 for an early metal's d and 0.7 for a metal's p."}, "notes": ["Our DFT code projects the states on free atoms' orbitals, made orthogonal by Löwdin's method, and our own script averages over energy, so counts and shares are approximate.", "A shell's centre is the mean energy of the middle 80% of its filled states, over all its element's atoms, and its marks are the means around their 10% and 90% points. Its count includes its share of the bonds, so a formally empty shell has one too.", "Energies are from the Fermi level, and states are counted down to −12 eV, or −17 for Y 4d, Ga 4s and Ga 4p. A shell may have gaps between its marks, so its centre is a mean and needn't be a level. Weight in a distant band can pull a mark far out, and the centre too.", "Densities of states are of both spins, and are converged to about 5%, except beside narrow peaks and in dips. Those at the Fermi level are averaged over about 0.1 eV, so beside a steep edge they take in its tail.", "The rest of the states lies in shells that aren't named, such as most elements' outer s, or in no orbital, as between the atoms. Most metals' empty p shells aren't projected on, so their neighbours' counts and shares take in part of that weight.", "The d shell of Y is wide enough to take in part of the neighbours' states, so its weight in the filled states and at the Fermi level can be too high."], "structure": {"cell": {"a": 4.159, "c": 7.967}, "sites": [["Y", "1a", 0, 0, 0], ["Ni", "1b", 0, 0, 0.5], ["Ga", "2h", 0.5, 0.5, 0.1486], ["Ga", "4i", 0, 0.5, 0.3362]], "relaxed_in": "r²SCAN", "starting_structure": "a calculated one from the Alexandria database"}, "values": {"filled_shells": {"Y 4d": {"electrons_per_atom": 2.0, "centre_eV": -2.86, "lower_mark_eV": -7.8, "upper_mark_eV": -0.6}, "Ni 3d": {"electrons_per_atom": 8.9, "centre_eV": -2.44, "lower_mark_eV": -3.8, "upper_mark_eV": -1.5}, "Ga 4s": {"electrons_per_atom": 1.0, "centre_eV": -7.28, "lower_mark_eV": -10.8, "upper_mark_eV": -2.7}, "Ga 4p": {"electrons_per_atom": 2.2, "centre_eV": -4.17, "lower_mark_eV": -9.1, "upper_mark_eV": -1.1}}, "states_at_the_fermi_level_per_eV_per_atom": 0.23, "mean_states_per_eV_per_atom_in_ranges_from_the_fermi_level": {"−1.5 to 0 eV": 0.31, "−0.3 to 0 eV": 0.24, "0 to 0.3 eV": 0.21, "0 to 1.5 eV": 0.38}, "shares_at_the_fermi_level_percent": {"Ga 4p": 49, "Ga 4s": 19, "Y 4d": 16, "Ni 3d": 12, "the rest": 5}, "states_at_the_fermi_level_per_eV_per_atom_of_its_element": {"Y 4d": 0.3, "Ni 3d": 0.21, "Ga 4s": 0.056, "Ga 4p": 0.15}}, "ground_state": {"method": "r²SCAN", "program": "our DFT code", "energy_above_hull_meV_per_atom": 20, "magnetic_order": "none"}, "notes_on_the_results": {"notes": ["Within 1.5 eV of the Fermi level the density of states, per eV and atom and averaged over about 0.1 eV, is highest (0.68) at +1.15 eV. Within 1.5 eV of the Fermi level it is lowest (0.20) at +0.20 eV."]}, "run_times": {"this_property": ["Our DFT code, r²SCAN single point with density of states (8 atoms, 405 k-points, 2,304-point k-mesh for the density of states): 17 s on 16 vCPUs (AMD EPYC)."]}}